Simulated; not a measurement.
{"material": "amorphous SiO₂/largely crystalline HfO₂ with an oxide layer of 75% Lu and 25% Ba", "family": "dipole layers between amorphous silica and largely crystalline hafnia", "design": {"dopant": "Lu", "codopant": "Ba", "share": 25}, "added_cations_1e14_per_cm2": {"Ba": 1.81, "Lu": 5.44}, "method": "Learned potentials made this structure. NEP89 quenched the two films, and PET-MAD relaxed them, and then, with every mass set to 25 u, melted the middle of the stack at 5000 K, held it at 3200 K for 4.5 ps, cooled it to 1400 K in 9 ps and then to 100 K, and relaxed it. r²SCAN at 500 eV (PAW, Γ point, dipole correction) then relaxed it for up to 12 steps, towards 0.12 eV/Å. Atoms tagged 0 stayed where the potentials put them, and those tagged 2 moved as one body. The undoped stacks' and crystalline oxides' values were calculated beforehand in the DFT code, with the same PAW files. A threshold shift is the vacuum step of a blank, which is the same stack with a layer of HfO₂, less this stack's.", "check_against_measurements": "This method missed its check: for six elements, differences between mean shifts were 0.32 V off, where 0.25 was allowed and predicting no change gives 0.44. That supports a large change's direction, and not its size. The other quantities are unchecked. No measured shift was compared for Ba. No measured shift was compared for Lu.", "limits": "There is no silicon channel, gate metal or fixed charge, and the layer was put at the interface by hand. The potentials have no explicit long-range electrostatics. PET-MAD's energies favour large dipoles more than r²SCAN's do, so it probably exaggerates differences between layers. The slab's free faces can set its gap. The melt's height is fixed by an assumed volume for each oxide, which the added thickness mostly repeats.", "note": "This is one small glass. Its step scatters from glass to glass by 0.6 to 1.2 V, depending on the layer, so only the mean of many is a prediction. A state's shares are as the DFT code divides it among the atoms, and another division would give other shares.", "zero_of_the_shifts": "The blank only adds HfO₂ to HfO₂, which should shift nothing, yet its vacuum step lies 0.26 ± 0.05 V from that of the stack with no layer, for an unknown cause. So the zero of these shifts is unsure by about that much, and those from the blank were mostly more negative than the measured ones.", "threshold_shift_of_all_cells_V": {"mean": -0.548, "standard_error": 0.073, "cells": 128, "mean_from_the_stack_with_no_layer": -0.284}, "r2SCAN": {"vacuum_step_hafnia_less_silica_eV": -0.155, "slab_gap_eV": 4.193, "highest_filled_state_shares": {"O": 0.95, "Si": 0.0, "Hf": 0.05, "Ba": 0.0, "Lu": 0.0}, "lowest_empty_state_shares": {"O": 0.65, "Si": 0.11, "Hf": 0.11, "Ba": 0.08, "Lu": 0.04}, "threshold_shift_V": -1.211, "largest_force_left_eV_per_angstrom": 0.725, "dopants": {"Ba": {"effective_coordination_number": 6.48, "oxygen_bond_angstrom": 2.713, "share_of_its_oxygens_on_Si": 0.62, "share_of_its_oxygens_on_Hf": 0.54}, "Lu": {"effective_coordination_number": 5.33, "oxygen_bond_angstrom": 2.206, "share_of_its_oxygens_on_Si": 0.54, "share_of_its_oxygens_on_Hf": 0.46}}, "Si_O_Si_bridges": 42, "oxygens_on_one_Si": 12, "O_O_bonds": 0}, "structure_from_the_learned_potentials": {"cell_angstrom": [10.5, 10.5, 29.0], "elements": "O O O O O Si Si O Si Si Si Si O O O O O O Si O O O Si O Si Si O Si Si O O O O O O Si O O O O Si O O O O Si Si Si O O O Si Si Si O O O O O O O Si O O O Si O O Si Si O O Hf O O O Hf Hf O O O O Hf O O Hf O O Hf O Hf O O O Hf O O O O O Hf Hf O O O O O O O Hf O O O O O O O Hf Hf Hf Hf O O O O O Hf O O Hf Hf O O Hf Hf O O Hf Hf O Hf Hf O O O O O Ba Lu Lu O O O Ba Lu O O O O O Lu Lu Lu", "tags": "0001110111010010110000111011001110100011000101001010110000100111100011111221121121211121112222111222211222222112111211222111222222121121121112211111111111111111111", "positions_angstrom": [[0.65, 7.372, 8.61], [7.923, 1.244, 8.838], [8.606, 9.774, 5.825], [0.164, 1.737, 16.143], [3.326, 9.9, 10.463], [7.796, 6.863, 9.974], [7.054, 9.508, 6.268], [5.29, 7.28, 13.151], [8.191, 2.799, 9.189], [5.474, 6.447, 11.734], [3.577, 5.791, 7.2], [8.272, 4.551, 16.697], [9.646, 9.429, 8.133], [1.666, 3.479, 5.273], [8.943, 7.986, 10.142], [0.365, 2.667, 7.371], [0.388, 2.91, 12.476], [1.708, 6.767, 10.843], [6.63, 6.561, 7.003], [2.725, 1.775, 6.895], [2.504, 6.864, 6.601], [7.392, 6.573, 8.448], [5.991, 8.815, 13.374], [1.437, 0.903, 11.483], [7.448, 4.349, 11.394], [6.426, 0.661, 8.576], [5.601, 0.571, 9.938], [9.48, 2.468, 11.785], [10.016, 9.482, 6.565], [9.395, 3.806, 5.501], [9.5, 2.798, 10.17], [8.34, 5.532, 10.713], [6.482, 7.307, 10.807], [0.58, 0.2, 6.382], [4.19, 1.215, 12.222], [1.262, 1.297, 7.385], [8.175, 3.65, 7.814], [7.003, 2.709, 5.574], [6.988, 3.405, 10.15], [4.187, 6.091, 10.87], [0.353, 3.848, 6.225], [1.536, 0.612, 8.813], [5.041, 6.431, 7.292], [5.586, 9.56, 12.01], [3.737, 4.37, 6.454], [1.18, 6.922, 12.396], [5.783, 1.675, 5.884], [3.136, 2.977, 5.889], [8.35, 3.508, 12.426], [4.432, 2.27, 5.156], [9.83, 4.16, 16.763], [7.929, 3.869, 6.227], [2.743, 5.652, 10.262], [1.787, 10.462, 10.276], [6.676, 9.743, 7.841], [6.801, 7.912, 6.098], [5.627, 1.62, 7.518], [6.175, 0.134, 5.442], [2.425, 7.084, 13.381], [0.434, 5.36, 6.841], [0.163, 8.031, 6.148], [10.242, 8.507, 9.31], [0.639, 9.296, 10.368], [6.2, 5.046, 12.191], [0.022, 7.943, 12.723], [0.928, 6.899, 7.054], [2.892, 5.455, 8.632], [7.207, 5.324, 6.116], [4.648, 0.116, 11.167], [1.492, 4.111, 12.45], [2.244, 4.275, 10.996], [0.606, 5.42, 12.798], [0.13, 2.609, 18.022], [1.59, 0.206, 21.831], [10.334, 8.312, 23.841], [9.446, 9.687, 17.729], [6.615, 7.833, 18.648], [3.337, 1.623, 22.314], [6.86, 0.706, 16.644], [3.152, 1.29, 20.21], [6.839, 0.253, 23.785], [5.152, 3.646, 18.502], [10.335, 6.872, 22.317], [6.772, 6.307, 20.153], [5.058, 6.394, 18.101], [8.727, 5.48, 19.716], [5.086, 7.986, 22.027], [10.267, 4.152, 19.51], [1.484, 0.079, 19.808], [1.933, 10.31, 14.391], [5.087, 9.459, 23.416], [8.598, 5.458, 21.831], [3.337, 0.254, 23.787], [8.584, 7.984, 22.029], [3.375, 2.477, 18.668], [3.252, 4.034, 20.092], [7.357, 3.317, 16.075], [6.833, 8.312, 23.844], [5.086, 2.737, 22.024], [6.838, 5.502, 23.786], [5.087, 4.209, 23.414], [1.581, 5.171, 19.676], [1.709, 1.164, 18.063], [10.34, 5.503, 23.791], [3.337, 5.504, 23.789], [3.338, 8.314, 23.841], [8.598, 0.206, 21.831], [1.589, 5.456, 21.832], [10.339, 0.252, 23.789], [0.003, 8.019, 18.543], [1.893, 3.761, 17.989], [8.587, 2.735, 22.029], [1.858, 8.973, 18.668], [10.284, 9.387, 20.084], [4.726, 1.321, 17.667], [1.586, 7.984, 22.03], [9.428, 10.061, 14.94], [3.309, 7.674, 17.907], [3.335, 6.874, 22.316], [6.834, 6.873, 22.317], [1.587, 9.459, 23.416], [3.42, 6.919, 16.035], [8.631, 7.03, 18.35], [8.73, 1.775, 17.977], [5.092, 0.21, 21.831], [10.339, 3.062, 23.838], [8.587, 9.458, 23.416], [6.835, 3.063, 23.84], [1.59, 2.735, 22.027], [1.589, 4.208, 23.416], [8.688, 0.173, 19.552], [3.339, 3.062, 23.84], [0.258, 7.985, 16.403], [4.878, 5.252, 19.76], [6.836, 1.625, 22.315], [1.542, 6.471, 18.147], [10.417, 6.615, 20.184], [8.59, 4.208, 23.415], [5.218, 10.008, 16.775], [7.05, 1.592, 19.916], [6.653, 2.274, 18.086], [10.338, 1.621, 22.314], [5.088, 5.459, 21.83], [3.335, 6.617, 20.056], [2.483, 3.646, 13.627], [4.868, 8.951, 18.475], [9.049, 1.014, 12.234], [1.235, 5.497, 15.6], [2.384, 1.476, 13.183], [0.93, 10.224, 16.285], [7.705, 4.412, 18.277], [7.337, 9.264, 19.691], [10.44, 1.466, 20.007], [5.458, 5.499, 15.424], [8.635, 1.42, 15.746], [6.686, 8.462, 16.728], [3.226, 9.435, 16.57], [7.998, 5.937, 15.907], [7.552, 8.632, 13.68], [5.156, 9.43, 14.638], [9.324, 9.577, 12.879], [3.16, 8.581, 14.59], [8.648, 8.243, 15.92]]}, "structure_after_r2SCAN": {"cell_angstrom": [10.5, 10.5, 29.0], "elements": "O O O O O Si Si O Si Si Si Si O O O O O O Si O O O Si O Si Si O Si Si O O O O O O Si O O O O Si O O O O Si Si Si O O O Si Si Si O O O O O O O Si O O O Si O O Si Si O O Hf O O O Hf Hf O O O O Hf O O Hf O O Hf O Hf O O O Hf O O O O O Hf Hf O O O O O O O Hf O O O O O O O Hf Hf Hf Hf O O O O O Hf O O Hf Hf O O Hf Hf O O Hf Hf O Hf Hf O O O O O Ba Lu Lu O O O Ba Lu O O O O O Lu Lu Lu", "tags": "0001110111010010110000111011001110100011000101001010110000100111100011111221121121211121112222111222211222222112111211222111222222121121121112211111111111111111111", "positions_angstrom": [[0.65, 7.372, 8.61], [7.923, 1.244, 8.838], [8.606, 9.774, 5.825], [1.198, 1.6, 15.519], [3.266, 9.952, 10.378], [7.82, 6.885, 9.947], [7.054, 9.508, 6.268], [5.653, 7.402, 13.044], [8.211, 2.789, 9.212], [5.532, 6.498, 11.669], [3.577, 5.791, 7.2], [9.236, 4.436, 16.278], [9.646, 9.429, 8.133], [1.666, 3.479, 5.273], [8.96, 7.995, 10.116], [0.365, 2.667, 7.371], [0.547, 2.959, 12.392], [1.749, 6.791, 10.85], [6.63, 6.561, 7.003], [2.725, 1.775, 6.895], [2.504, 6.864, 6.601], [7.392, 6.573, 8.448], [6.446, 8.964, 12.946], [1.242, 0.671, 11.626], [7.497, 4.409, 11.364], [6.426, 0.661, 8.576], [5.55, 0.667, 9.889], [9.538, 2.588, 11.933], [10.016, 9.482, 6.565], [9.395, 3.806, 5.501], [9.475, 2.671, 10.27], [8.39, 5.561, 10.654], [6.484, 7.342, 10.686], [0.58, 0.2, 6.382], [4.051, 1.323, 12.08], [1.262, 1.297, 7.385], [8.175, 3.65, 7.814], [7.003, 2.709, 5.574], [7.027, 3.419, 10.165], [4.238, 6.148, 10.829], [0.353, 3.848, 6.225], [1.536, 0.612, 8.813], [5.041, 6.431, 7.292], [5.45, 9.578, 11.822], [3.737, 4.37, 6.454], [1.416, 6.896, 12.476], [5.783, 1.675, 5.884], [3.136, 2.977, 5.889], [8.444, 3.703, 12.446], [4.432, 2.27, 5.156], [10.77, 3.963, 16.281], [7.929, 3.869, 6.227], [2.786, 5.689, 10.251], [1.738, 10.465, 10.295], [6.676, 9.743, 7.841], [6.801, 7.912, 6.098], [5.627, 1.62, 7.518], [6.175, 0.134, 5.442], [2.803, 7.056, 13.247], [0.434, 5.36, 6.841], [0.163, 8.031, 6.148], [10.23, 8.484, 9.28], [0.596, 9.271, 10.368], [6.239, 5.091, 12.137], [0.225, 7.823, 12.967], [0.928, 6.899, 7.054], [2.892, 5.455, 8.632], [7.207, 5.324, 6.116], [4.558, 0.21, 11.089], [1.714, 4.096, 12.405], [2.347, 4.277, 10.916], [0.888, 5.393, 12.874], [1.093, 2.528, 17.577], [2.606, 0.138, 21.435], [11.35, 8.243, 23.445], [10.556, 9.66, 17.415], [7.659, 7.756, 18.195], [4.353, 1.554, 21.918], [7.857, 0.63, 16.281], [4.15, 1.23, 19.801], [7.854, 0.184, 23.39], [6.166, 3.57, 18.128], [11.351, 6.803, 21.922], [7.795, 6.243, 19.749], [6.09, 6.321, 17.715], [9.727, 5.405, 19.317], [6.101, 7.917, 21.631], [11.264, 4.078, 19.034], [2.467, 0.036, 19.434], [2.654, 10.043, 14.117], [6.102, 9.391, 23.02], [9.613, 5.389, 21.436], [4.352, 0.185, 23.391], [9.599, 7.915, 21.634], [4.374, 2.422, 18.27], [4.261, 3.97, 19.689], [8.242, 3.257, 15.698], [7.848, 8.243, 23.448], [6.102, 2.669, 21.628], [7.854, 5.434, 23.39], [6.102, 4.14, 23.019], [2.58, 5.076, 19.299], [2.659, 1.103, 17.654], [11.355, 5.434, 23.395], [4.352, 5.436, 23.393], [4.353, 8.245, 23.446], [9.613, 0.137, 21.436], [2.604, 5.388, 21.436], [11.354, 0.183, 23.393], [1.009, 7.952, 18.244], [2.886, 3.691, 17.575], [9.602, 2.666, 21.633], [2.87, 8.902, 18.369], [11.29, 9.318, 19.769], [5.693, 1.278, 17.224], [2.602, 7.916, 21.635], [10.136, 9.927, 14.557], [4.323, 7.618, 17.588], [4.351, 6.805, 21.92], [7.85, 6.804, 21.922], [2.602, 9.39, 23.021], [4.384, 6.808, 15.739], [9.676, 6.934, 17.932], [9.746, 1.7, 17.538], [6.107, 0.142, 21.435], [11.354, 2.993, 23.442], [9.603, 9.389, 23.02], [7.85, 2.995, 23.444], [2.605, 2.666, 21.631], [2.605, 4.139, 23.02], [9.697, 0.115, 19.16], [4.354, 2.994, 23.445], [1.284, 7.906, 16.093], [5.901, 5.188, 19.372], [7.851, 1.556, 21.92], [2.549, 6.414, 17.835], [11.413, 6.512, 19.818], [9.606, 4.14, 23.02], [6.209, 9.952, 16.391], [8.071, 1.526, 19.506], [7.653, 2.199, 17.662], [11.354, 1.553, 21.919], [6.103, 5.39, 21.434], [4.368, 6.549, 19.676], [2.752, 3.59, 13.498], [5.924, 8.874, 18.085], [9.168, 1.286, 12.804], [2.219, 5.403, 15.421], [2.341, 1.429, 13.323], [1.915, 10.091, 16.098], [8.72, 4.348, 17.868], [8.39, 9.171, 19.249], [11.431, 1.416, 19.62], [6.446, 5.437, 15.172], [9.54, 1.344, 15.188], [7.737, 8.371, 16.266], [4.165, 9.339, 16.278], [9.015, 5.826, 15.489], [8.004, 8.891, 12.7], [5.943, 9.553, 14.359], [9.972, 9.732, 12.472], [3.966, 8.426, 14.331], [9.755, 8.027, 15.451]]}, "run_times": ["melt and quench of 2 cells with the learned potential PET-MAD, 64 runs (163 atoms): 1,997 to 6,034 s each on 4 vCPUs (AMD EPYC, Intel Xeon).", "r²SCAN relaxation, 128 runs (163 atoms): 150 to 2,032 s each on 16 vCPUs (AMD EPYC, Intel Xeon).", "HSE06 single point, 4 runs (163 atoms): 460 to 1,134 s each on 16 vCPUs (AMD EPYC, Intel Xeon)."]}